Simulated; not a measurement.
{"step": "AlH(CH3)I* → AlHI* + CH3*", "face": "θ-CuAl₂(001)", "about": "Part of a network of reactions for the thermal atomic layer deposition of CuAl2 on itself. The slab was cut from the crystal at rev-vdW-DF2's lattice (a = 6.044, c = 4.870 Å), and is 7.1 Å thick, with its lowest 55% of atoms held and Al outermost. In rev-vdW-DF2 it had the lowest surface energy of 29 endings of 9 low-index faces that aren't polar, each in its smallest cell, at chemical potentials midway between those of the film's equilibria with its two neighbouring solids. In rev-vdW-DF2's tests of this slab with Cl, CO and an adatom, a finer k-mesh than the energies' moved an energy of adsorption by up to 0.07 eV (5.8%), a wider cell (where the site was the same) by 0.02 eV (1.8%), and more held layers by 0.10 eV (8.0%), where the percentages are of those energies' mean size. The film is taken to be this form of the crystal, though it may grow in another, or be amorphous.", "method": "Plane-wave PAW DFT in our DFT code. rev-vdW-DF2 made the structures and vibrations, from starts that learned potentials proposed, and r²SCAN+rVV10, optB88-vdW and RPBE are single points on those structures. optB88-vdW is close kin to rev-vdW-DF2, so their agreement shows little, and RPBE has no dispersion, so it binds large fragments too weakly. A star marks what is adsorbed. Each fragment is alone in its cell on a clean face, where a film that grows is crowded and rough. Energies are electronic, with no zero-point energy unless they say so. The slab is Al64Cu24, with its lowest 48 atoms held, in a cell of 1.46 nm² by 25 Å, with a dipole correction. Its k-mesh is 3×3 for structures and 3×3 for energies, which are extrapolated from a Gaussian smearing of 0.2 eV. Each energy had a search for lower electronic states. rev-vdW-DF2's also tested for a magnet, and the other methods have spin only where it found one. Wavenumbers are with the slab held still, so by the reduced mass the stretch of a bond to one of its atoms is too low, by up to about half where that atom is much the lighter. Reactants and products are each at their lowest found, and apart, from runs that aren't among those timed here. Free molecules and solids were relaxed in rev-vdW-DF2 too, in cells and meshes of their own, and each method has one cutoff for them and the slab. Atoms count as bonded within 1.22 times the sum of their covalent radii plus 0.1 Å, and hollows of different stacking aren't told apart.", "search": "The learned potential PET-MAD began 18 scans and 40 guesses with the bonds half made, and refined the lowest, which it also tried at 24 other places. Another learned potential climbed from 32 copies of the lowest tops. DFT tried 3 of the lowest paths, and a lower one may exist. Moves between sites and conformers are taken to be faster than the step. One calculator jumped between all these structures, which is the likely cause of any warning on its trajectory's energy.", "known_errors": ["Against 15 barriers of small molecules on Ru, Rh, Ir and NiAl, derived from measurements (three are those of functionals that match molecular beams, one of them RPBE), the mean absolute error was 0.41 eV (46% of the mean size) in rev-vdW-DF2, 0.50 (55%) in r²SCAN+rVV10, 0.35 (39%) in optB88-vdW and 0.16 (18%) in RPBE. On average rev-vdW-DF2 put the 7 from the gas 0.56 eV (77%) too low, the 5 splittings on the surface 0.29 eV (31%) too low and the 3 recombinations 0.28 eV (22%) too high. In rev-vdW-DF2, 29 differences between them of over 0.2 eV (0.87 on average) were 58% off, and 86% had the right sign. So rev-vdW-DF2 missed our pass mark (0.2 eV and 25%, with differences under 50% off and 85% right in sign). RPBE met it. Trends between faces are barely tested. No measured case had a halogen, a precursor or a large ligand, or was on Mo or a silicide.", "In all 26 whole reactions that were checked against tabulated enthalpies (of metal halides, carbonyls and RuO₄), all four methods put the way from the gaseous precursor to the film too far uphill, by a mean 1.6 to 1.9 eV a molecule (47% to 57% of the mean size). Their spread doesn't show this error, and how it's shared among the steps is unknown.", "A random 162 steps were searched again on PET-MAD alone, about three times as hard and from another seed. In rev-vdW-DF2 its top was over 0.1 eV lower (about 14% of a typical barrier) in 24, and that much higher in 11. Only 10 of the lower ones were converged saddles that lead to the products, and those were at most 0.5 eV lower.", "As a test of the program alone, VASP made r²SCAN+rVV10 single points on the same structures for 1099 steps of smaller fragments without spin. Its barriers differed from our DFT code's by a mean 0.004 eV (0.6% of their mean size), and by at most 0.03."], "outcome": "The top is a saddle that was converged on DFT's forces, with a negative curvature along its mode. DFT relaxations from its two sides gave the structures before and after it. Those could stop at 0.05 eV/Å, so either may be a shelf and no true minimum.", "top_above_the_reactants_eV": {"rev-vdW-DF2": 0.57, "r²SCAN+rVV10": 0.54, "optB88-vdW": 0.61, "RPBE": 0.64, "range": "0.10 eV, 17% of their mean size (0.07 eV without RPBE)"}, "top_above_the_free_molecule_eV": {"rev-vdW-DF2": -1.31, "r²SCAN+rVV10": -1.52, "optB88-vdW": -1.3, "RPBE": -0.6, "range": "0.92 eV, 78% of their mean size (0.22 eV without RPBE)", "signs": "agree"}, "reaction_energy_eV": {"rev-vdW-DF2": 0.24, "r²SCAN+rVV10": 0.36, "optB88-vdW": 0.26, "RPBE": 0.29, "range": "0.12 eV, 42% of their mean size (0.12 eV without RPBE)", "signs": "agree"}, "rates": {"about": "By transition-state theory, at kT/h over the highest in free energy of the top and the two sides, with no tunnelling, diffusion or count of equivalent paths. Where two fragments meet, a constant is per site, and is to be multiplied by both coverages. The adsorbate's atoms vibrate harmonically on a rigid slab, with imaginary modes and those under 50 cm⁻¹ raised to that, which understates the entropy of what is loosely bound.", "°C": [200, 300, 400], "forward": {"rev-vdW-DF2_zero_point_change_to_the_top_eV": -0.01, "rev-vdW-DF2_prefactor_over_the_top_at_300_°C_per_s": "6.2e+11", "log10_rate_constant_per_s": {"rev-vdW-DF2": [5.9, 6.9, 7.6], "r²SCAN+rVV10": [6.2, 7.2, 7.8], "optB88-vdW": [5.5, 6.6, 7.4], "RPBE": [5.1, 6.3, 7.1], "range": [1.1, 0.9, 0.7], "range_without_RPBE": [0.7, 0.6, 0.4]}}, "backward": {"rev-vdW-DF2_zero_point_change_to_the_top_eV": 0.01, "rev-vdW-DF2_prefactor_over_the_top_at_300_°C_per_s": "6.3e+11", "log10_rate_constant_per_s": {"rev-vdW-DF2": [8.2, 8.9, 9.3], "r²SCAN+rVV10": [9.8, 10.2, 10.4], "optB88-vdW": [8.0, 8.7, 9.1], "RPBE": [7.9, 8.6, 9.1], "range": [1.9, 1.6, 1.3], "range_without_RPBE": [1.8, 1.5, 1.3]}}, "from_the_gas": {"about": "Of an ideal gas that is trapped at every collision, and then either leaves or takes this step, on 15 sites a nm².", "collisions_per_site_and_s_at_10_Pa": [6200.0, 5600.0, 5200.0], "log10_chance_per_collision": {"rev-vdW-DF2": [0.0, 0.0, 0.0], "r²SCAN+rVV10": [0.0, 0.0, 0.0], "optB88-vdW": [0.0, 0.0, 0.0], "RPBE": [-0.2, -0.9, -1.5], "range": [0.2, 0.9, 1.5], "range_without_RPBE": [0.0, 0.0, 0.0]}}}, "in_rev-vdW-DF2": {"apart": {"AlH(CH3)I*": "Al to 2 Al; H to 1 Al; I to 1 Al", "AlHI*": "Al to 4 Al and 1 Cu; H to 1 Al; I to 1 Al", "CH3*": "C to 1 Al"}, "along_the_path": {"before": {"eV_against_the_top_on_the_structures_mesh": -0.39, "parting_Al1–C2_Å": 1.98, "bonded": "Al to 4 Al and 1 Cu; H to 1 Al; I to 1 Al"}, "top": {"eV_against_the_top_on_the_structures_mesh": 0.0, "parting_Al1–C2_Å": 2.71, "bonded": "Al to 4 Al and 1 Cu; C to 1 Al; H to 1 Al"}, "after": {"eV_against_the_top_on_the_structures_mesh": -0.05, "parting_Al1–C2_Å": 3.41, "bonded": "Al to 4 Al and 1 Cu; C to 1 Al; H to 1 Al"}}, "at_the_top": {"bonds_to_the_slab_Å": {"Al1–Cu(s)": [2.45], "Al1–Al(s)": [2.69, 2.72, 2.85, 2.94], "C2–Al(s)": [2.05], "H6–Al(s)": [1.78]}, "own_bonds_Å": {"C2–H3": 1.1, "C2–H4": 1.11, "C2–H5": 1.1, "Al1–H6": 1.74, "Al1–I7": 2.54}, "bader_charge_e": -0.73, "bader_charges_e": {"Al1": 1.53, "C2": -0.78, "H3": 0.02, "H4": 0.01, "H5": 0.0, "H6": -0.83, "I7": -0.69}, "work_function_eV": {"clean": 4.06, "with_it": 4.39}, "d_band_centre_of_the_bonded_atoms_when_clean_eV": -3.8, "largest_move_of_a_slab_atom_Å": 0.49, "wavenumbers_cm-1": "70i 20 42 79 132 156 182 193 367 417 553 614 648 1156 1171 1262 1382 1394 2898 2967 3020", "structure_Å": "Al1 0.00 0.00 1.54; C2 -2.13 1.42 2.43; H3 -2.50 0.57 3.01; H4 -2.88 2.24 2.52; H5 -1.22 1.82 2.92; H6 0.80 1.52 1.75; I7 0.09 -1.30 3.72; Cu(s) -0.37 0.03 -0.88; Al(s) 0.65 2.23 0.12; Al(s) 1.95 -0.99 -0.02; Al(s) -2.35 1.14 0.41; Al(s) -1.40 -2.12 0.06"}}, "notes": ["No barrier was sought between the gas and its adsorbed state."], "run_times": ["a search for a fragment's poses with the learned potential PET-MAD (95 atoms): 843 s on 16 vCPUs (AMD EPYC).", "a search for a step's saddles with the learned potential PET-MAD (95 atoms): 1,373 s on 16 vCPUs (AMD EPYC).", "rev-vdW-DF2 search for a saddle and its ends in our DFT code, with the learned potential PET-MAD choosing the steps (95 atoms): 1,422 s on 16 vCPUs (AMD EPYC).", "rev-vdW-DF2 relaxation of a slab in our DFT code (88 atoms): 45 s on 16 vCPUs (AMD EPYC).", "rev-vdW-DF2 single point on a slab in our DFT code, with a search for lower electronic states, 3 runs (88 to 95 atoms): 29 to 357 s each on 16 vCPUs (AMD EPYC).", "r²SCAN+rVV10 single point on a slab in our DFT code, with a search for lower electronic states, 2 runs (88 to 95 atoms): 112 to 203 s each on 16 vCPUs (AMD EPYC).", "optB88-vdW single point on a slab in our DFT code, with a search for lower electronic states, 2 runs (88 to 95 atoms): 32 to 75 s each on 16 vCPUs (AMD EPYC).", "RPBE single point on a slab in our DFT code, with a search for lower electronic states, 2 runs (88 to 95 atoms): 34 to 70 s each on 16 vCPUs (AMD EPYC).", "searches for saddles and their ends with a learned potential, and not DFT (95 atoms): 17 s on one shared H100.", "rev-vdW-DF2 force constants of an adsorbate by finite differences in our DFT code, 2 runs (95 atoms): 673 to 885 s each on 16 vCPUs (AMD EPYC)."]}